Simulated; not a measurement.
{"formula": "Ca2TiSn2O8", "space_group": "C2/m", "property": "large polarons", "method": {"name": "r²SCAN, by Fröhlich's model and Feynman's solution of it, from the band masses, the Born charges and the vibrations at Γ", "program": "dft", "known_error": "In our tests on six simple semiconductors and halides, the electrons' coupling lay within 20% of the value that follows from measurements in five (listed by Devreese, arXiv:cond-mat/0004497) and was half of it in CuCl (whose measured phonon we took from memory), and holes, edges of d or f bands and compounds of Pb, Bi or Po weren't tested."}, "notes": ["Spin–orbit coupling is left out. Where an edge is made of the levels of Sn, other than s levels, it can change that carrier's mass severalfold, and the other values change with the mass.", "Masses are in electron masses, at the polar phonons' energy from each band edge, and α is the Fröhlich coupling. The model leaves out short-range forces, which can trap a carrier whatever its α.", "Here k is in the reciprocal vectors of the cell that is given.", "The remaining notes are on the crystal's structure and ground state.", "In a wide-gap oxide of Ti, V, Nb, Ta, Mo or W, the gap in r²SCAN is typically 0 to 15% below the measured edge of absorption, by our tests."], "structure": {"cell": {"a": 11.23, "b": 6.349, "c": 5.152, "beta": 109.79}, "sites": [["Ca", "4i", 0.2783, 0, 0.8528], ["Ti", "2a", 0, 0, 0], ["Sn", "4h", 0, 0.2609, 0.5], ["O", "4i", 0.1, 0, 0.4041], ["O", "4i", 0.3892, 0, 0.5514], ["O", "8j", 0.1064, 0.2138, 0.9076]], "relaxed_in": "r²SCAN", "starting_structure": "a calculated one from the Open Quantum Materials Database"}, "values": {"electron_frohlich_coupling": 2.37, "electron_polaron_binding_meV": 172, "electron_polaron_mass_m_e": 1.2, "hole_frohlich_coupling": null, "hole_polaron_binding_meV": null, "hole_polaron_mass_m_e": null, "mean_longitudinal_polar_phonon_meV": 71}, "ground_state": {"method": "r²SCAN", "program": "dft", "energy_above_hull_meV_per_atom": 63, "magnetic_order": "none"}, "notes_on_the_results": {"notes": ["ε∞ is 3.85 and ε₀ is 16.5, and 1/ε∞ − 1/ε₀, as a mean over directions, is 0.196. The longitudinal polar modes that screen most lie between 44 and 85 meV.", "Electrons, at Γ: the conductivity mass is 0.72, and α uses ⟨√m⟩² = 0.73. Summed over the polar modes, α is 2.37, and with a mean phonon of 70 meV the length √(ħ/2mω) is 8.6 Å. The polaron is bound by 172 meV, and its mass is 1.2. With the band's anisotropy, the coupling adds to the polaron's mass, to first order, as α = 2.65 would in a round band. By direction and band, the masses run from about 0.42 to 2.1 or more, so one mass stands for them only roughly.", "Holes, at a point near k = (1, 0.15, 0): the conductivity mass is 3.3, and α uses ⟨√m⟩² = 3.3. Summed over the polar modes, α is 4.98, and with a mean phonon of 71 meV the length √(ħ/2mω) is 4.0 Å. The polaron is bound by 382 meV, and its mass is 18. With the band's anisotropy, the coupling adds to the polaron's mass, to first order, as α = 6.55 would in a round band. By direction and band, the masses run from about 1.4 to 10 or more, so one mass stands for them only roughly. The polaron's mass is unsure, since at so strong a coupling it rises steeply with any error in α, and the carrier may trap itself. None of these numbers for the holes counts as a value, since in r²SCAN another valley at a point near k = (1.01, 0, −0.27), or a flat stretch of the band, lies within 0.05 eV of their edge, and the model leaves that out.", "Each band within 0.12 eV of an edge is calculated out to 0.4 Å⁻¹ from it, and interpolated smoothly between the calculated directions. The conductivity mass is from the carriers' mean squared speed in those bands, by Boltzmann's weights. Their kT is set to two fifths of the phonons' energy, so that a parabolic band's current would be carried at that energy.", "For the coupling and the range of masses, a band is taken as a parabola in each direction, which understates α and the polaron's mass where it flattens further out. Where it doesn't reach the phonons' energy, the parabola is fitted where it comes nearest to that, and is rough. In the coupling, a split-off band counts by its Boltzmann factor at 300 K, or is left out if it's over 0.04 eV away and flat in some direction. A polaron's mass is the conductivity mass times the factor that Feynman's whole solution gives for the ellipsoid that best fits its band."]}, "run_times": {"this_property": ["r²SCAN DFPT Γ-point phonons, permittivity and Born charges with their ground state (13 atoms, 60 k-points, further k-points of its own for the field's response): 28 s on 16 vCPUs (Intel Xeon).", "r²SCAN single point with band energies, 2 runs (13 atoms, 60 k-points): 9 s (bands at 105 k-points) and 13 s (bands at 196 k-points) on 16 vCPUs (Intel Xeon).", "r²SCAN single point with band energies, 6 runs (13 atoms, 60 k-points): from 13 s (bands at 1 k-point) to 23 s (bands at 50 k-points) on 4 vCPUs (Intel Xeon), summing to 1.7 min.", "Together these used 20 vCPU-minutes."]}}